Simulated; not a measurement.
{"formula": "HfNiSn", "space_group": "F-43m", "property": "lattice thermal conductivity", "of": {"temperature_K": 600}, "method": {"name": "the phonons' Boltzmann equation with three-phonon, four-phonon and isotope scattering, and wave-like tunnelling between branches, on forces from r²SCAN", "program": "The DFT code, phono3py 4.13 and FourPhonon 1.3, with our own scripts for the force constants", "known_error": "In our test of r²SCAN near 300 K on 44 crystals that are bonded in three dimensions, it lay typically 13% above single crystals' measured values and 50% above polycrystals', and one in ten was off by a factor of 2."}, "notes": ["The crystal is taken as perfectly ordered, and any mixing of its elements on one kind of site, as in a solid solution, would usually lower the conductivity, and greatly if their masses differ widely.", "The conductivity is a mean over directions, for the perfect lattice as it is at 0 K, whether or not that survives to this temperature.", "The force constants were fitted to the forces in 78 randomly displaced supercells, with Born charges found by perturbation theory with r²SCAN.", "The strongest bonds set the cubic forces' share, which says little of a loosely held atom.", "The carriers' medians are weighted by the heat that each mode carries, and that of the free path needn't be the product of the other two. These medians follow whichever modes still carry the heat, so more scattering can raise them.", "Branches are counted from the lowest at each wavevector.", "The phonons' mesh has 4,913 wavevectors, and a listed mode's share of the heat is that of all its equivalent wavevectors together. The modes nearest Γ also stand for the longer waves that the mesh misses, so their shares, and those of the lowest frequencies, depend on the mesh.", "Tunnelling between branches is in the conductivity, and is left out of the shares of the heat and of the medians.", "The grains' walls are taken to scatter every phonon.", "Wavevectors q are in the reciprocal axes of the conventional cell.", "The values leave out spin–orbit coupling.", "The remaining notes are on the crystal's structure and ground state.", "In an intermetallic compound, boride, carbide or silicide of a transition metal, the gap in r²SCAN can be too wide as well as too narrow."], "caution": "The crystal's structure or ground state is in some doubt; see the notes after the results.", "values": {"conductivity_W_per_m_K": 9.2, "isotopically_pure_conductivity_W_per_m_K": 9.4, "conductivity_in_100_nm_grains_W_per_m_K": 5.9, "frequency_below_which_heat_is_carried_in_100_nm_grains_cm-1": {"50%": 89, "90%": 157}, "percent_of_heat_by_the_lowest_three_branches_in_100_nm_grains": 84, "lattice_thermal_diffusivity_mm2_per_s": 4.2, "isochoric_heat_capacity_MJ_per_m3_K": 2.18, "heat_carriers": {"median_free_path_nm": 32, "median_speed_km_per_s": 2.6, "median_lifetime_ps": 10, "percent_of_heat_capacity_that_carries_half_the_heat": 1.8}, "frequency_below_which_heat_is_carried_cm-1": {"50%": 69, "90%": 149}, "percent_of_heat_by_frequency_cm-1": {"0 to 40": 27, "40 to 60": 18, "60 to 80": 13, "80 to 100": 17, "100 to 120": 12, "120 to 140": 2, "140 to 160": 5, "160 to 180": 4, "over 180": 2}, "percent_of_heat_by_branch": {"1": 24, "2": 26, "3": 39, "4": 4, "5": 3, "6": 4, "7 to 9": 0}, "modes_that_carry_the_most_heat": [{"branch": 3, "at": "q = (1/17, 1/17, 1/17)", "equivalent_wavevectors": 8, "frequency_cm-1": 27, "speed_km_per_s": 4.8, "lifetime_ps": 200, "percent_of_heat": 11.0}, {"branch": 3, "at": "q = (2/17, 2/17, 0)", "equivalent_wavevectors": 12, "frequency_cm-1": 44, "speed_km_per_s": 4.7, "lifetime_ps": 46, "percent_of_heat": 2.8}, {"branch": 1, "at": "q = (3/17, 1/17, 1/17)", "equivalent_wavevectors": 24, "frequency_cm-1": 29, "speed_km_per_s": 2.7, "lifetime_ps": 67, "percent_of_heat": 2.4}, {"branch": 3, "at": "q = (3/17, 1/17, 1/17)", "equivalent_wavevectors": 24, "frequency_cm-1": 52, "speed_km_per_s": 4.7, "lifetime_ps": 22, "percent_of_heat": 2.4}, {"branch": 3, "at": "q = (2/17, 0, 0)", "equivalent_wavevectors": 6, "frequency_cm-1": 32, "speed_km_per_s": 4.9, "lifetime_ps": 57, "percent_of_heat": 2.3}, {"branch": 2, "at": "q = (3/17, 1/17, 1/17)", "equivalent_wavevectors": 24, "frequency_cm-1": 30, "speed_km_per_s": 2.8, "lifetime_ps": 48, "percent_of_heat": 1.9}, {"branch": 3, "at": "q = (5/17, 3/17, 1/17)", "equivalent_wavevectors": 48, "frequency_cm-1": 88, "speed_km_per_s": 4.1, "lifetime_ps": 12, "percent_of_heat": 1.8}, {"branch": 1, "at": "q = (3/17, 3/17, 1/17)", "equivalent_wavevectors": 24, "frequency_cm-1": 38, "speed_km_per_s": 2.6, "lifetime_ps": 42, "percent_of_heat": 1.3}], "heat_capacity_weighted_anharmonic_linewidth_percent_of_frequency": 1.2, "cubic_forces_at_classical_thermal_displacements_percent_of_harmonic": 17, "four_phonon_percent_of_heat_carrying_phonons_scattering": 7, "tunnelling_percent_of_conductivity": 1}, "structure": {"cell": {"a": 6.077}, "sites": [["Hf", "4a", 0, 0, 0], ["Ni", "4c", 0.25, 0.25, 0.25], ["Sn", "4b", 0.5, 0.5, 0.5]], "relaxed_in": "r²SCAN", "starting_structure": "a calculated one from the Materials Project"}, "measured": ["The measured thermal conductivity of the lattice is 12 W/(m K), the highest of five measurements that differ 2.5-fold, at 300 K (quoted by Eliassen et al., arXiv:1611.01757, 2016).", "Defects scatter too, so a real sample's value tends to lie below a perfect crystal's."], "ground_state": {"method": "r²SCAN", "program": "dft", "energy_above_hull_meV_per_atom": 0, "magnetic_order": "none"}, "notes_on_the_results": {"notes": ["The conductivity would be 8% higher without four-phonon scattering, and 3% lower in the relaxation-time approximation.", "Our own correction for the longest sound waves, which phono3py's mesh samples poorly, gives 8% of the conductivity.", "By the fitted force constants, the lowest optical mode at Γ is 172 cm⁻¹, with 53% of its kinetic energy on Sn and 45% on Hf; and the lowest mode of the waves that double the cell, at X, is 86 cm⁻¹, moving the atoms mostly along the wavevector, with 67% of its kinetic energy on Hf and 33% on Sn. A mode can be low because its atoms are heavy, so these shares needn't show which atom is held most loosely.", "A separate calculation of its harmonic spectrum, by frozen waves, found no imaginary mode at its own wavevectors.", "The remaining notes are on the crystal's structure and ground state.", "Learned potentials relaxed some other structures of this formula and put them higher, and DFT didn't calculate them, so one may still be lower."]}, "run_times": {"this_property": ["Drawing of randomly displaced supercells: 1 s on 4 vCPUs (AMD EPYC).", "r²SCAN single point, 76 runs: from 20 s (18 atoms, 18 k-points) to 54 s (30 atoms, 16 k-points) on 4 vCPUs (AMD EPYC), summing to 45 min.", "r²SCAN single point, 6 runs (30 atoms): from 12 s (18 k-points) to 33 s (36 k-points) on 16 vCPUs (AMD EPYC), summing to 2.0 min.", "r²SCAN DFPT permittivity and Born charges with their ground state (3 atoms, 7×7×7 k-mesh, further k-points of its own for the field's response): 21 s on 4 vCPUs (AMD EPYC).", "phono3py and FourPhonon, phonon Boltzmann transport with three-phonon scattering and randomly sampled four-phonon processes, after a fit of force constants to given forces (3 atoms, 4,913 three-phonon q-points): 86 s on 16 vCPUs (AMD EPYC).", "Together these used 4.0 vCPU-hours."]}}